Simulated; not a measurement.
{"formula": "AgGa6Al12", "space_group": "R-3", "property": "optical response and colour of a metal", "method": {"name": "r²SCAN", "program": "dft", "known_error": "In our tests on 21 metals, its reflectance near 633 nm missed the measured one by 4 percentage points in the median, but by 19 to 28 in copper, TiN and AuAl₂, and in an earlier test by 38 in VN."}, "notes": ["The spectrum is that of independent particles, without local fields or spin–orbit coupling. The free electrons' damping isn't calculated, but taken as 0.1 eV. The transitions between bands are smeared by 0.1 eV, and their lifetimes, which would smooth peaks and dips, are left out.", "A reflectance is a flat surface's at normal incidence, and the colour is that of its mirror reflection in daylight. They and ε are means over polarisations. The film is free-standing and has that mean ε, and the sunlight is AM1.5G. The sphere is far smaller than the wavelength, and a value for a range is a mean over photon energy.", "The lowest plasmon is taken as the first energy at which ε₁ rises through zero with an ε₂ under 2, or under 5 if that zero is sharp. The strongest peak of energy loss can lie far higher. Over 8 eV ε₁ often grazes zero, so the plasmon can be many eV wide, and another zero could have counted. Its energy hasn't been tested against measurement."], "structure": {"cell": {"a": 11.692, "c": 8.403}, "sites": [["Ag", "3a", 0, 0, 0], ["Ga", "18f", -0.0119, 0.2235, 0.4398], ["Al", "18f", 0.0209, 0.8702, 0.2628], ["Al", "18f", 0.0649, 0.5864, 0.6246]], "relaxed_in": "r²SCAN", "starting_structure": "a calculated one from the Alexandria database"}, "values": {"unscreened_plasma_energy_of_free_electrons_eV": 6.5, "least_unscreened_plasma_energy_over_polarisations_eV": 6.1, "polarisation_of_plasmon_and_onset": "none, as they are those of the mean ε", "lowest_plasmon_eV": 14.72, "interband_onset_eV": null, "reflectance_percent": {"450 nm": 87, "550 nm": 88, "633 nm": 88, "650 nm": 88}, "permittivity_at_633_nm": {"ε1": -49, "ε2": 27}, "interband_ε2": {"0.5 eV": 307, "0.75 eV": 185, "1 eV": 115, "1.25 eV": 77, "1.5 eV": 52, "2 eV": 25, "3 eV": 8.7, "5 eV": 1.9}, "plasmonic_quality_−ε1/ε2_at_633_nm": 1.8, "colour_CIELAB": {"L*": 95, "a*": 0, "b*": 0, "C*": 0}, "sunlight_absorbed_by_an_opaque_piece_percent": 12, "daylight_through_a_10_nm_film_percent": 9, "width_of_hyperbolic_range_eV": 0.0, "absorption_of_a_small_sphere_in_water_um2_per_um3": {"400 to 700 nm": 3.8, "700 to 1350 nm": 0.97}, "mean_interband_ε2_from_800_to_2500_nm": 134}, "ground_state": {"method": "r²SCAN", "program": "dft", "energy_above_hull_meV_per_atom": 119, "magnetic_order": "none"}, "notes_on_the_results": {"notes": ["The free electrons' plasma energy is 6.50 eV (6.7 across c and 6.1 along c). With the transitions between bands, the lowest plasmon lies at 14.72 eV, where the mean ε₁ rises through zero and ε₂, with the free electrons' part, is 0.17.", "The mean ε₂ of the transitions between bands is already over 1 at 0.3 eV, the lowest energy that is looked at, so no onset is given. A clear window, in which it stays under 1 just above the plasmon, is looked for only where the plasmon lies under 5 eV.", "At 633 nm, depending on the polarisation, it reflects 89% across c and 85% along c, a contrast of 4 points.", "The absorption of a small sphere of it in water has no strong, clear peak between 0.5 and 5 eV, but rises to 40 μm² per μm³ by 5 eV. The sphere's plasmon needs ε₁ near −3.5 and a small ε₂."]}, "run_times": {"this_property": ["r²SCAN single point with independent-particle optics (19 atoms, 6×6×6 k-mesh, 169 bands, k·p interpolation between the k-points): 47 s on 16 vCPUs (AMD EPYC)."]}}